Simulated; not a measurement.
{"formula": "URu2Si2", "space_group": "I4/mmm", "property": "relaxed structure and ground state", "method": {"name": "HSEsol", "program": "dft", "in_general": "The crystal is relaxed with density functional theory in a plane-wave PAW code, using HSEsol, a hybrid of PBEsol with a quarter of exact exchange at short range, with spin. DFT starts from a learned potential's guess (PET-MAD or PET-OMat) where that lies near the starting structure, and from the starting structure too where the guess goes far. A few collinear magnetic orders are tried wherever a moment survives, and the relaxation keeps the starting symmetry unless such an order lowers it. All this is at 0 K, for perfectly ordered crystals, without zero-point energy, spin–orbit coupling, a Hubbard U or long-range dispersion forces. Here r²SCAN relaxes each crystal first and searches its magnetic orders. HSEsol then relaxes it again on a coarser k-mesh, and its energy is corrected to the usual mesh by the change that r²SCAN shows between the two. In HSE06, where we tested it, that leaves an error of about 2 meV per atom in an insulator, and up to 20 in a metal. Where both functionals give a crystal no moments and a gap of over 0.15 eV, and r²SCAN shows that the coarser mesh displaces its structure, that is corrected in the same way.", "caveats": ["Elemental U has several states of the f electrons in HSEsol, and we haven't checked that the lowest is found. So a formation energy is less sure than usual.", "The moments on uranium are the spins alone, without the orbital moment, which opposes the spin and is usually as large or larger. The real moments on uranium, and their order, may be quite different, and in many such metals they vanish.", "HSEsol keeps HSE06's screening length, which HSE06's authors chose partly by its agreement with 13 solids' measured band gaps."]}, "notes": ["The moments on uranium are the spins alone, without the orbital moment, which opposes the spin and is usually as large or larger. The real moments on uranium, and their order, may be quite different, and in many such metals they vanish.", "Uranium has no stable isotope, so this crystal is radioactive.", "HSEsol began from r²SCAN's result, and ran on a coarser k-mesh. Its energy is corrected to the usual mesh by the change that r²SCAN shows between the two, which in a metal leaves it uncertain by 5 to 20 meV per atom.", "Elemental U has several states of the f electrons in HSEsol, and we haven't checked that the lowest is found. So a formation energy is less sure than usual."], "structure": {"cell": {"a": 4.128, "c": 9.45}, "sites": [["U", "2a", 0, 0, 0], ["Ru", "4d", 0, 0.5, 0.25], ["Si", "4e", 0, 0, 0.3684]], "relaxed_in": "HSEsol", "starting_structure": "a measured one from the Crystallography Open Database", "before_relaxation": {"space_group": "I4/mmm", "cell": {"a": 4.13, "c": 9.6}, "sites": [["U", "2a", 0, 0, 0], ["Ru", "4d", 0, 0.5, 0.25], ["Si", "4e", 0, 0, 0.371]]}}, "values": {"volume_Å3_per_atom": 16.1, "density_g_per_cm3": 10.24, "formation_energy_eV_per_atom": -1.023, "band_gap_eV": 0.0, "magnetic_order": "ferromagnetic", "net_spin_moment_μB_per_formula_unit": 2.6, "largest_atomic_spin_moment_μB": 2.3}, "measured": ["Measured at an unlisted temperature: a = 4.130 Å and c = 9.600 Å (Burlet et al., Journal of Magnetism and Magnetic Materials 108, 202, 1992; COD 1539916). The relaxed volume is 1.7% smaller. In the measured cell, the relaxed fractional coordinates put every atom within 0.03 Å of its measured place."], "notes_on_the_results": {"notes": ["Relaxed URu₂Si₂: space group I4/mmm, 5 atoms in the primitive cell, 16.10 Å³ per atom, 10.24 g/cm³", "Neighbours: U has 8 Ru at 3.14 Å and 8 Si at 3.17 Å [2 more Si at 3.48 Å]. Ru has 4 Si at 2.35 Å, 4 Ru at 2.92 Å and 4 U at 3.14 Å. Si has 4 Ru at 2.35 Å, 1 Si at 2.49 Å and 4 U at 3.17 Å [1 more U at 3.48 Å].", "Formation energy: −1.023 eV per atom, from α-U (space group Cmcm), hcp Ru (space group P6_3/mmc) and Si (space group Fd-3m).", "Magnetism: undecided, since HSEsol can't rank its best parallel and opposed orders. The results here are for the one that is ferromagnetic, with a net moment of 2.60 μB per formula unit (μ₀M = 0.377 T). The moments within atomic spheres, whose radii are about 0.4 of each atom's shortest bond and so grow with it, are U 2.30, Ru −0.06 μB. r²SCAN searched the magnetic orders from seven collinear starts, and its best with opposed spins was then relaxed in HSEsol too. In HSEsol that lies 33 meV per U above parallel spins, give or take 100 on these k-meshes, which is too little to rank them. In r²SCAN itself, the best order with opposed spins lies 0.3 meV per U above parallel spins.", "r²SCAN had relaxed the crystal to 16.57 Å³ per atom.", "Band gap (HSEsol): none, so it is a metal."]}, "run_times": {"this_calculation": ["r²SCAN single point, 13 runs: from 7 s (5 atoms, 400 k-points, light settings) to 64 s (20 atoms, 64 k-points, spin-polarised) on 4 vCPUs, summing to 5.4 min.", "r²SCAN single point, 6 runs (spin-polarised): from 15 s (10 atoms, 256 k-points, light settings) to 67 s (20 atoms, 288 k-points) on 16 vCPUs, summing to 3.4 min.", "r²SCAN relaxation (5 atoms, 512 k-points, spin-polarised, 6 steps): 57 s on 4 vCPUs (AMD EPYC).", "r²SCAN relaxation, 2 runs (spin-polarised, 4 steps): 72 s (10 atoms, 240 k-points) and 85 s (20 atoms, 120 k-points) on 16 vCPUs (AMD EPYC).", "HSEsol single point, 2 runs (5 atoms, 256 k-points, spin-polarised): 68 to 89 s each on 16 vCPUs (AMD EPYC).", "HSEsol single point, 2 runs (20 atoms, 64 k-points, spin-polarised): 9.0 to 13 min each on 32 vCPUs.", "PBEsol+U single point, 4 runs (spin-polarised): from 4 s (5 atoms, 32 k-points) to 21 s (20 atoms, 12 k-points) on 4 vCPUs (AMD EPYC), summing to 46 s.", "PBEsol+U search for the lowest filling of the orbitals, 2 runs (spin-polarised, light settings): 9 s (5 atoms, 32 k-points) and 24 s (20 atoms, 12 k-points) on 4 vCPUs (AMD EPYC).", "HSEsol relaxation (5 atoms, 256 k-points, spin-polarised, 6 steps): 5.1 min on 16 vCPUs (Intel Xeon).", "HSEsol relaxation (20 atoms, 64 k-points, spin-polarised, 6 steps): 37 min on 32 vCPUs (AMD EPYC).", "Together these used 36 vCPU-hours."]}}